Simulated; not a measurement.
{"formula": "(NH4)2CrF5·6H2O", "space_group": "P-3c1", "property": "effective masses", "method": {"name": "r²SCAN+U+rVV10 without spin–orbit coupling or phonons, as the bare bands' conductivity masses, averaged over each edge's carriers at 300 K", "program": "The DFT code and BoltzTraP2 26.3.1"}, "notes": ["A carrier's mass is the harmonic mean over directions.", "The distance to the next band is the least at one k-point, among the states within 0.1 eV of the edge.", "A density-of-states mass is that of one band with both spins which would hold as many carriers.", "The moments are held in their order, which a real crystal may have lost at 300 K. Another order, even of nearly the same energy, can halve or double a heavy mass.", "Values are capped at 50 mₑ. A heavier mass is only rough, and the interpolation's noise can make it far too light.", "These masses can depend strongly on the U, and with the same U two codes differed by a quarter in one of our tests. Real carriers in such a crystal may hop as small polarons, which are left out.", "The remaining notes are on the crystal's structure and ground state.", "In our tests on oxides, the gap in r²SCAN with a U missed measured ones by 0.5 eV on average, and was about as often too wide as too narrow.", "r²SCAN+U+rVV10 can choose the wrong magnetic order, or give one to a crystal that really has none."], "caution": "Some of these results are doubtful; see the notes after them.", "structure": {"cell": {"a": 6.799, "c": 13.342}, "sites": [["N", "4d", "1/3", "2/3", 0.1744], ["H", "4d", "1/3", "2/3", 0.097], ["H", "12g", 0.115, 0.2564, 0.3452], ["H", "12g", 0.176, 0.4189, 0.9389], ["H", "12g", 0.2059, 0.5109, 0.2002], ["Cr", "2b", 0, 0, 0], ["O", "12g", 0.0743, 0.263, 0.9116], ["F", "4d", "1/3", "2/3", 0.47], ["F", "6f", 0.2684, 0, 0.25]], "relaxed_in": "r²SCAN+U+rVV10 (U = 1 eV on Cr)", "starting_structure": "a calculated one from the Materials Project"}, "values": {"electron_mass_mₑ": 32, "electron_masses_by_direction_mₑ": {"in the ab plane": 35, "along c": 27}, "electron_density_of_states_mass_mₑ": 13, "effective_density_of_conduction_states_at_300_K_per_cm3": 1.2e+21, "conduction_bottom_at": "M", "distance_to_the_next_conduction_band_of_its_spin_eV": 0.0, "distance_to_the_conduction_bottom_of_the_other_spin_eV": 0.39, "hole_mass_mₑ": 14, "hole_masses_by_direction_mₑ": {"in the ab plane": "over 50", "along c": 5.4}, "hole_density_of_states_mass_mₑ": 14, "effective_density_of_valence_states_at_300_K_per_cm3": 1.3e+21, "valence_top_at": "Γ", "distance_to_the_next_valence_band_of_its_spin_eV": 0.0, "distance_to_the_valence_top_of_the_other_spin_eV": 1.34}, "ground_state": {"method": "r²SCAN+U+rVV10", "program": "dft", "energy_above_hull_meV_per_atom": 4, "magnetic_order": "ferromagnetic", "kind_of_order_is_decided_in_this_method": false}, "notes_on_the_results": {"notes": ["The valence band comes within 0.02 eV of its top at M too.", "Holes, whose edge lies at Γ: 82 mₑ in the ab plane and 5.44 along c, with a harmonic mean of 14.4. Their band comes within 0.02 eV of that edge at M, where the gap counts as direct. Their density-of-states mass, that of one band with both spins which would hold as many carriers as all their valleys do, is 14.1 mₑ. Two bands of one spin meet at the edge, to within 5 meV. The other spin's edge lies about 1.34 eV lower.", "The interpolation failed our checks on a uniform k-mesh of 108 points, so these masses are from one of 375, with any finer points near the band edges.", "The remaining notes are on the crystal's structure and ground state.", "The magnetic order is undecided, since the lowest states are too close to rank with confidence.", "The gap depends on the order: in r²SCAN+U+rVV10 and on the same k-points, another state, with opposed spins and no net moment, has a gap that is 0.07 eV wider."], "on_the_method": {"known_error": "We have no test on magnets or on crystals of molecules or on bands as narrow as its electrons' and holes', whose masses depend strongly on the functional and the U, and whose real carriers often hop as small polarons."}}, "run_times": {"this_property": ["r²SCAN+U+rVV10 single point with band energies, 9 runs (68 atoms, 108 k-points, spin-polarised): from 34 s (bands at 17 k-points) to 4.5 min (bands at 320 k-points) on 16 vCPUs, summing to 22 min.", "BoltzTraP2, band interpolation and Boltzmann transport, 2 runs (68 atoms, 10 bands): 5 s (60 irreducible k-points) and 12 s (551 irreducible k-points) on 4 vCPUs (AMD EPYC).", "Together these used 5.8 vCPU-hours."]}}